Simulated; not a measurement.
{"formula": "K2SbF5", "space_group": "Cmcm", "property": "surface energy and band edges", "of": {"face": "(1 0 1)", "termination": "F, with F at 0.11 Å and K2SbF at 0.21 Å beneath it as cut"}, "method": {"name": "r²SCAN on a slab", "program": "dft"}, "notes": ["The cut breaks 20.0 K–F (2.59 to 3.28 Å) and 3.3 Sb–F (2.09 Å) bonds per nm², for the two new faces together.", "The slab is bare and stoichiometric. A learned potential (PET-OMat) chose its cut and starting positions, from which r²SCAN relaxed it, with its middle held.", "The values leave out spin–orbit coupling.", "The remaining notes are on the crystal's structure and ground state.", "The gap of a halide in r²SCAN is typically 25 to 35% too narrow, by our tests."], "caution": "Some of these results are doubtful; see the notes after them.", "values": {"surface_energy_J_per_m2": null, "ionisation_energy_eV": null, "electron_affinity_eV": null}, "structure": {"cell": {"a": 6.225, "b": 13.275, "c": 6.55}, "sites": [["K", "4c", 0, 0.0612, 0.25], ["K", "4c", 0, 0.7441, 0.25], ["Sb", "4c", 0, 0.411, 0.25], ["F", "4c", 0, 0.2635, 0.25], ["F", "16h", 0.238, 0.381, 0.0337]], "relaxed_in": "r²SCAN", "starting_structure": "a measured one from the Crystallography Open Database", "slab": {"atoms": 128, "thickness_A": 18.0, "surface_cell": {"a": 9.04, "b": 13.27, "gamma": 90.0}}}, "ground_state": {"method": "r²SCAN", "program": "dft", "energy_above_hull_meV_per_atom": 0, "magnetic_order": "none"}, "notes_on_the_results": {"notes": ["More than 3.5 Å below the face, neighbouring atoms move 0.6 Å against each other as the slab relaxes, so it may no longer be a piece of this crystal. So its figures are unreliable, and none is given as a value."], "on_the_method": {"known_error": "None applies, since it gives no value."}}, "run_times": {"this_property": ["The learned potential PET-OMat, first guess at the structure, which DFT may not use (16 atoms): 12 s on 4 vCPUs (AMD EPYC).", "The learned potential PET-OMat, screening and relaxations of candidate slabs, 4 runs (at most 128 atoms): from 94 s (1 face) to 9.6 min (13 faces) on 16 vCPUs (Intel Xeon), summing to 17 min.", "r²SCAN relaxation in a fixed cell, 8 runs (cell with vacuum): from 14 s (32 atoms, 9 k-points, 8 steps) to 1.7 min (128 atoms, 4 k-points, 9 steps) on 16 vCPUs (AMD EPYC), summing to 5.8 min.", "r²SCAN single point, 8 runs (cell with vacuum): from 14 s (32 atoms, 16 k-points) to 89 s (128 atoms, 6 k-points) on 16 vCPUs (AMD EPYC), summing to 4.5 min.", "r²SCAN single point, 5 runs: from 11 s (16 atoms, 4×4×4 k-mesh) to 24 s (16 atoms, 66 k-points) on 4 vCPUs (AMD EPYC), summing to 83 s.", "r²SCAN single point with band energies, 3 runs (cell with vacuum): from 19 s (48 atoms, 16 k-points, bands at 13 k-points) to 2.3 min (128 atoms, 6 k-points, bands at 12 k-points) on 16 vCPUs (AMD EPYC), summing to 3.5 min.", "r²SCAN single point with band energies, 2 runs (16 atoms, bands at 1 k-point): 7 s (3×3×3 k-mesh) and 8 s (36 k-points) on 4 vCPUs (AMD EPYC).", "HSE06 single point with band energies (16 atoms, 3×3×3 k-mesh, bands at 5 k-points): 17 s on 16 vCPUs (AMD EPYC).", "HSE06 single point, 2 runs (4 k-points, cell with vacuum): 29 s (32 atoms) and 59 s (48 atoms) on 16 vCPUs.", "Together these used 8.7 vCPU-hours.", "These runs were for 5 cuts of its faces together."]}}